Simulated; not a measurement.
{"formula": "SrCuVSe3", "space_group": "P2_1/m", "property": "relaxed structure and formation energy", "method": {"name": "r²SCAN", "program": "dft", "known_error": "On magnetic metals in our tests, it missed measured formation enthalpies by 0.08 eV per atom and volumes by 2% on average. Its competing phases and elements may have used any of our builds. Put on one zero, their energies agreed within 0.13 meV per atom in nine of ten, but about one magnetic run in fifty ended in another state."}, "notes": ["A learned potential took the relaxation's first steps, and DFT finished it. No distortion of lower symmetry was looked for, except any that an order of spins or orbitals brings, so the crystal may be unstable against one.", "The hull is built from a list of measured and predicted phases of these elements, in the same method. Most of those were relaxed by a learned potential and then loosely by DFT, which in a few left the potential's cell as it was.", "In our tests the cohesive energies of 22 transition metals missed by 0.4 eV per atom on average, and a compound carries its elements' errors in proportion.", "The states at the Fermi level are averaged over about 0.1 eV.", "A label such as Se1 counts that element's sites, in the structure's order.", "Our list of phases has no other structure of this formula, so none was compared.", "Without a U, r²SCAN can turn an insulating sulfide or selenide with moments into a metal, as r²SCAN did GaV₄S₈ in our tests, though most such metals had no gap in HSE06 either.", "r²SCAN can give a metal moments that are too large, or that the real one lacks, and can choose the wrong order."], "caution": "Some of these results are doubtful; see the notes after them.", "values": {"formation_energy_eV_per_atom": -1.226, "energy_above_hull_meV_per_atom": 64, "cohesive_energy_eV_per_atom": 4.22, "band_gap_eV": 0.0, "states_at_fermi_level_per_eV_per_atom": 0.36, "unenhanced_sommerfeld_coefficient_mJ_per_K2_per_mol_of_atoms": 0.84, "density_g_per_cm3": 5.49, "volume_Å3_per_atom": 22.12, "magnetic_order": "ferromagnetic", "kind_of_order_is_decided_in_this_method": false, "net_moment_μB_per_formula_unit": 2.0, "dimensions_of_bonding": 3, "is_polar": false, "nearest_neighbours_Å": {"Cu–Se": 2.4, "V–Se": 2.59, "Sr–Se": 3.07}, "neighbours": {"Sr": "7 Se at 3.07 to 3.27 Å", "Cu": "4 Se (1 at 2.40, 2 at 2.46 and 1 at 2.50 Å) and 2 Cu at 2.63 Å [CuSe₄ tetrahedron, angles 104 to 116°]", "V": "6 Se (1 at 2.59, 1 at 2.62 and 4 at 2.63 Å) [VSe₆ octahedron, angles 83 to 97°]", "Se1": "1 Cu at 2.40 Å, 2 V at 2.63 Å and 3 Sr (2 at 3.13 and 1 at 3.27 Å)", "Se2": "3 V (1 at 2.62 and 2 at 2.63 Å) and 2 Sr at 3.07 Å", "Se3": "3 Cu (2 at 2.46 and 1 at 2.50 Å), 1 V at 2.59 Å and 2 Sr at 3.20 Å"}, "shortest_distances_of_other_pairs_Å": {"Cu–V": 3.16, "Sr–Cu": 3.48, "V–V": 3.92, "Sr–Sr": 3.93}, "lowest_mixture_of_other_formulas": [{"formula": "SrSe", "space_group": "Fm-3m", "share_of_atoms": 0.333, "formation_energy_eV_per_atom": -2.376, "structure_is_from": "the Materials Project"}, {"formula": "Cu3VSe4", "space_group": "P-43m", "share_of_atoms": 0.333, "formation_energy_eV_per_atom": -0.576, "structure_is_from": "the Materials Project"}, {"formula": "V3Se4", "space_group": "C2/m", "share_of_atoms": 0.292, "formation_energy_eV_per_atom": -1.047, "structure_is_from": "the Materials Project"}, {"formula": "Cu", "share_of_atoms": 0.042}], "energy_above_that_mixture_meV_per_atom": 64, "lower_form_from_the_search_of_magnetic_orders": {"space_group": "P-1", "cell": {"a": 3.944, "b": 7.909, "c": 8.878, "alpha": 106.59, "beta": 91.09, "gamma": 91.02}, "sites": [["Sr", "2i", 0.2383, 0.2887, 0.25], ["Cu", "2i", 0.2359, 0.4184, 0.9116], ["V", "2i", 0.2209, 0.8202, 0.3417], ["Se", "2i", 0.2589, 0.7463, 0.0395], ["Se", "2i", 0.2603, 0.3914, 0.6355], ["Se", "2i", 0.2641, 0.954, 0.6449]]}}, "structure": {"cell": {"a": 7.908, "b": 3.932, "c": 8.907, "beta": 106.58}, "sites": [["Sr", "2e", 0.2098, 0.25, 0.2469], ["Cu", "2e", 0.082, 0.25, 0.5897], ["V", "2e", 0.6797, 0.25, 0.1595], ["Se", "2e", 0.1093, 0.25, 0.8645], ["Se", "2e", 0.5461, 0.25, 0.8547], ["Se", "2e", 0.7565, 0.25, 0.4623]], "relaxed_in": "r²SCAN", "before_relaxation": {"source": "a calculated one from the Open Quantum Materials Database", "space_group": "P2_1/m", "cell": {"a": 7.832, "b": 3.935, "c": 8.945, "beta": 106.4}, "sites": [["Sr", "2e", 0.2122, 0.25, 0.2498], ["Cu", "2e", 0.083, 0.25, 0.5909], ["V", "2e", 0.6813, 0.25, 0.1632], ["Se", "2e", 0.1098, 0.25, 0.8661], ["Se", "2e", 0.5452, 0.25, 0.861], ["Se", "2e", 0.7486, 0.25, 0.4611]]}}, "notes_on_the_results": {"notes": ["Through its 7 Se, Sr shares faces with 2 Sr, edges with 2 Sr, 3 Cu and 4 V, and corners with 3 Cu and 6 V. Through its 4 Se, Cu shares edges with 3 Sr, 2 Cu and 2 V, and corners with 3 Sr, 2 Cu (Cu–Se–Cu 106°) and 1 V. Through its 6 Se, V shares edges with 4 Sr, 2 Cu and 4 V, and corners with 6 Sr and 1 Cu.", "The search of magnetic orders also led to another form, with space group P-1 and 22.10 Å³ per atom, which is 4 meV per atom lower. That form is ferromagnetic, with moments of up to 1.96 μB within atomic spheres.", "Neighbours in that form: Sr has 7 Se at 3.07 to 3.28 Å. Cu has 4 Se at 2.40 to 2.52 Å, 2 Cu at 2.57 and 2.66 Å and 1 V at 3.03 Å [CuSe₄ tetrahedron, angles 103 to 117°]. V has 6 Se at 2.56 to 2.71 Å and 1 Cu at 3.03 Å [VSe₆ octahedron, angles 81 to 101°]. Se1 has 3 Cu (1 at 2.44, 1 at 2.50 and 1 at 2.52 Å), 1 V at 2.59 Å and 2 Sr at 3.15 and 3.23 Å. Se2 has 1 Cu at 2.40 Å, 2 V at 2.56 and 2.71 Å and 3 Sr (1 at 3.10, 1 at 3.18 and 1 at 3.28 Å). Se3 has 3 V (1 at 2.60, 1 at 2.62 and 1 at 2.66 Å) and 2 Sr at 3.07 and 3.08 Å. The shortest Sr–Cu distance is 3.44 Å, V–V 3.85 Å and Sr–Sr 3.94 Å.", "The other values and the later notes are of the crystal, and not of that form.", "The formation energy is relative to fcc Sr (ferromagnetic in r²SCAN, unlike the real metal; the moments lower that metal by about 8 meV per Sr atom), fcc Cu, bcc V and trigonal Se.", "The magnetic order is undecided, since the lowest states are too close to rank with confidence."]}, "run_times": {"relaxation_and_ground_state": ["The learned potential PET-OMat, first guess at the structure, which DFT may not use (12 atoms): 13 s on 4 vCPUs (AMD EPYC).", "r²SCAN single point, 2 runs (12 atoms): 20 s (36 k-points, spin-polarised) and 20 s (180 k-points, light settings) on 4 vCPUs (AMD EPYC).", "r²SCAN single point, 21 runs (spin-polarised): from 12 s (12 atoms, 180 k-points, light settings) to 2.7 min (24 atoms, 90 k-points, light settings) on 16 vCPUs (AMD EPYC), summing to 19 min.", "r²SCAN relaxation, 4 runs (spin-polarised): from 26 s (12 atoms, 160 k-points, 6 steps) to 2.5 min (24 atoms, 80 k-points, 8 steps) on 16 vCPUs (AMD EPYC), summing to 7.4 min.", "r²SCAN single point with band energies, 2 runs (12 atoms, 384 k-points, spin-polarised): 40 s (bands at 10 k-points) and 59 s (bands at 251 k-points) on 16 vCPUs (AMD EPYC).", "Together these used 7.6 vCPU-hours."]}}